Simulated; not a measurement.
{"formula": "CaHfTeO6", "space_group": "P-31c", "property": "elastic stiffness", "method": {"name": "r²SCAN, from the stresses under strains of about 1% with the atoms relaxed, at 0 K", "program": "dft", "known_error": "In our tests of r²SCAN on semiconductors and insulators without moments, the bulk modulus was typically 6% from the measured one (167 crystals), and the shear modulus 4%, mostly too high (57)."}, "notes": ["The constants are the independent ones, in Voigt's notation, with x along a and y in the plane of a and b.", "The first three moduli are a polycrystal's, as Hill's means of Reuss's and Voigt's bounds, and they give the sound speeds and the Debye temperature. The hydrostatic bulk modulus is a single crystal's, in the limit of zero pressure. The minimum conductivity is Cahill's estimate of what vibrations alone would carry in the same solid fully disordered, at high temperature, and isn't the crystal's.", "An elastically stable crystal can still have unstable vibrations.", "The values leave out spin–orbit coupling.", "The remaining notes are on the crystal's structure and ground state.", "The gap in r²SCAN is typically 20 to 30% too narrow, by our tests."], "structure": {"cell": {"a": 5.349, "c": 9.855}, "sites": [["Ca", "2b", 0, 0, 0], ["Hf", "2c", "1/3", "2/3", 0.25], ["Te", "2d", "2/3", "1/3", 0.25], ["O", "12i", 0.0223, 0.3794, 0.641]], "relaxed_in": "r²SCAN", "starting_structure": "a calculated one from the Alexandria database"}, "values": {"bulk_modulus_GPa": 106, "shear_modulus_GPa": 53.3, "young_modulus_GPa": 137, "poisson_ratio": 0.28, "elastically_stable": true, "elastic_constants_GPa": {"C11": 251, "C12": 121, "C13": 56.4, "C33": 106, "C44": 45.4, "C15": 9.4}, "density_g_per_cm3": 6.01, "hydrostatic_bulk_modulus_GPa": 92.1, "bulk_modulus_bounds_GPa": [92.1, 119], "shear_modulus_bounds_GPa": [50.6, 56.1], "universal_anisotropy_index": 0.84, "bulk_over_shear_modulus": 1.98, "young_moduli_along_x_y_z_GPa": [180, 180, 88.6], "linear_compressibilities_along_x_y_z_per_TPa": [1.5, 1.5, 7.86], "longitudinal_sound_speed_km_per_s": 5.42, "transverse_sound_speed_km_per_s": 2.98, "mean_sound_speed_km_per_s": 3.32, "debye_temperature_K": 414, "minimum_lattice_thermal_conductivity_W_per_m_K": 1.1}, "ground_state": {"method": "r²SCAN", "program": "dft", "energy_above_hull_meV_per_atom": 27, "magnetic_order": "none"}, "run_times": {"this_property": ["r²SCAN relaxation in a fixed cell for the elastic constants, 5 runs (18 atoms, 75 k-points): from 7 s (1 step) to 18 s (6 steps) on 16 vCPUs (AMD EPYC), summing to 68 s."]}}